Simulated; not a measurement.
{"subject": "Diffusion of one Pt adatom on Ta(110)", "series": ["Adatoms on Ta(110), in which the adatom changes", "Pt adatoms on metals' bcc (110) faces, in which the substrate's metal changes"], "substrate": "The cell has Ta₆₄ and one adatom, in 11.41 × 11.41 Å at 109°, and is 22.5 Å high. It was cut from the bcc crystal (a = 3.294 Å in r²SCAN+rVV10), with close-packed rows along x, and its lowest 32 atoms are held. The clean slab was relaxed in each semilocal method, also from one random shake, which found nothing lower by over 0.02 eV. No other reconstruction was tried, whatever the real face does.", "method": {"r²SCAN+rVV10": "Plane-wave PAW in the DFT code, with a cutoff of 570 eV (the middle of a smooth one), 3 × 3 k-points centred on Γ, Gaussian smearing of 0.15 eV extrapolated to zero, and a dipole correction. Sites and saddles were run without spin, unless a test of each found a lower magnetic state. Each site and saddle is converged to 0.03 eV/Å on DFT's own forces, and each saddle's DFT curvature along its path is negative or nearly zero, unless a doubt says otherwise. Forces had an SCF tolerance of 1e-6 eV an atom, which is looser than the default. Each energy had the default, and the program's search for lower electronic states.", "PBEsol": "Converged in the same way at its own lattice constant (-0.4%), with a cutoff of 420 eV. Its points began at r²SCAN+rVV10's, and it had no search of its own for other sites or paths.", "RPBE": "Converged in the same way at its own lattice constant (+1.4%), with a cutoff of 420 eV. Its points began at r²SCAN+rVV10's, and it had no search of its own for other sites or paths.", "search": "The learned potential PET-MAD-S v1.6.0 and then PET-OMAD-S v1.0.0, corrected to this case's 10 r²SCAN+rVV10 points, proposed the structures. From 6 unlike places it found 1 site and traced 2 paths between sites, and 1 exchange with one surface atom, of which DFT followed the lowest if it came within about 0.6 eV of the hops. Every energy here is DFT's, but which sites a saddle joins, and the stability of each point in other directions, rest on that corrected potential. An exchange that DFT didn't follow can still end far below the adatom's lowest site.", "left_out": "The energies have no zero-point or thermal part, and no spin–orbit coupling. The cell is neutral, and the surface has no defects but those named."}, "known_errors": ["Against 87 measured barriers on flat faces, mostly of metals, r²SCAN+rVV10's median error is 26% (0.08 eV), more often too high than too low, which misses our mark of 20%. Between cases that share an adatom or a substrate and differ by over 0.1 eV, it has the right order in 169 of 186 pairs, with a mean error of 47% of the mean difference. The measurements have errors too, and those of different laboratories sometimes differ severalfold. On the 67 that all three have, the median errors are 25% in r²SCAN+rVV10, 26% in PBEsol and 19% in RPBE.", "Against 26 measured adsorption energies of metal atoms, nearly all on metals, r²SCAN+rVV10's median error is 26% (0.53 eV; always guessing the measured median gives 15%), and it binds too strongly in 21. That misses our mark of 10%.", "A harder search from other starts, begun on another potential, was made for 24 random cases of this sort. It changed none of 31 barriers by over 0.03 eV, and 2 more had a value in only one of the searches. Rearranged structures are only met by chance, and it met one over 0.1 eV below the usual search's lowest in 1 of those cases. In one its lowest site was 1.6 eV (20%) higher.", "In 15 random cases on flat metals, two more layers with a finer k-mesh and more vacuum changed barriers by a mean of 0.01 eV (2% of their mean size) and at most 0.03 eV, and adsorption energies by a mean of 0.04 eV (1% or less of their mean size) and at most 0.14 eV. In 1 case the larger cell gave no barrier. In one more the two cells' lowest sites were unlike structures, 2.8 eV apart.", "In 11 random cases on flat metals, a wider cell changed barriers by a mean of 0.01 eV (3% of their mean size) and at most 0.07 eV, and adsorption energies by a mean of 0.04 eV (1% of their mean size) and at most 0.11 eV. In one more the two cells' lowest sites were unlike structures, 1.1 eV apart."], "meanings": "An adsorption energy is from the clean slab and the free atom, and is negative where the atom binds. A barrier for hopping is the highest saddle on the lowest route that was found from the adatom's lowest site to a copy of it, less that site's energy. A structure counts as rearranged, and not as a site, if an atom of the slab has left its place, or if the adatom lies over 2 Å below where it would touch the slab from above (by covalent radii).", "energies_eV": {"barrier for hopping, in the easiest direction": {"r²SCAN+rVV10": 0.666, "PBEsol": 0.671, "RPBE": 0.61}, "adsorption energy": {"r²SCAN+rVV10": -7.601, "PBEsol": -7.696, "RPBE": -6.546}}, "agreement_between_methods": ["The barrier for hopping spans 0.061 eV among these 3 methods, or 9% of their mean size.", "The adsorption energy spans 1.150 eV among these 3 methods, or 16% of their mean size.", "They agree on the sign of each energy that more than one of them gives."], "rates_per_second": {"about": "At 25, 100, 250 and 400 °C, for crossing one copy of that saddle from the site that its barrier counts from, by transition-state theory with no tunnelling or recrossing. Every method takes r²SCAN+rVV10's prefactors, which treat the adatom alone, on a held slab, as a quantum harmonic oscillator. The prefactors haven't been checked against measurements, and an error of 0.1 eV in a barrier changes a rate 49-fold at 25 °C and 5.6-fold at 400 °C.", "hopping, in the easiest direction": {"prefactor": "1.1e12, 1.1e12, 1.1e12, 1.1e12 (from vibrations of 1.1, 2.9 and 4.4 THz at the site, and 2.9 and 4.6 THz across the saddle)", "r²SCAN+rVV10": "5.9e0, 1.1e3, 4.1e5, 1.1e7", "PBEsol": "4.9e0, 9.3e2, 3.7e5, 1.0e7", "RPBE": "5.2e1, 6.2e3, 1.4e6, 2.9e7", "fastest_over_slowest": "11, 6.7, 3.9, 2.9"}}, "routes_in_r²SCAN+rVV10": {"barrier for hopping, in the easiest direction": "Routes of this height span the whole plane. On the corrected potential one of them has 1 move, of 2.9 Å, and advances by (-2.9, 0.0) Å."}, "sites_and_saddles_in_r²SCAN+rVV10": {"lowest site": {"place": "a long bridge (the lattice's own site)", "nearest_neighbours_A": "2 Ta at 2.53, 2 Ta at 2.88", "height_over_the_clean_slab's_outermost_atom_A": 1.84, "most_displaced_atom_of_the_slab": "Ta, by 0.11 Å", "adatom's_Bader_charge_e": -1.06, "adatom's_Hirshfeld_moment_muB": 0.0, "change_in_the_work_function_eV": -0.17, "atoms_around_the_adatom_A": "Pt 0.00 0.00 0.00; Ta -1.01 -1.43 -1.83; Ta 1.01 1.43 -1.83; Ta 1.86 -1.31 -1.76; Ta -1.86 1.31 -1.76; Ta 0.00 0.00 -4.06"}, "saddle of the hop": {"energy_over_the_lowest_site_eV": 0.666, "place": "a short bridge", "nearest_neighbours_A": "2 Ta at 2.48", "height_over_the_clean_slab's_outermost_atom_A": 1.91, "most_displaced_atom_of_the_slab": "Ta, by 0.14 Å", "adatom's_Bader_charge_e": -1.02, "adatom's_Hirshfeld_moment_muB": 0.0, "change_in_the_work_function_eV": -0.18, "adatom's_rough_share_of_the_motion_along_the_path": 0.94, "atoms_around_the_adatom_A": "Pt 0.00 0.00 0.00; Ta 1.55 0.00 -1.93; Ta -1.55 0.00 -1.93; Ta 0.45 2.61 -1.79; Ta -0.45 -2.61 -1.79; Ta 2.41 -2.72 -1.89; Ta -2.41 2.72 -1.89"}}, "clean_surface": {"work_function_eV": {"r²SCAN+rVV10": 4.99, "PBEsol": 4.88, "RPBE": 4.65}, "top_layer's_d_band_centre_from_the_Fermi_level_eV": {"r²SCAN+rVV10": {"Ta": 1.23}}}, "free_atom": {"moment_muB": {"r²SCAN+rVV10": 2.0, "PBEsol": 2.0, "RPBE": 2.0}, "has_fractional_occupations_in": ["PBEsol"]}, "run_times": ["r²SCAN+rVV10 relaxation of a bulk metal in the DFT code (1 atoms): 12 s on 8 vCPUs (AMD EPYC).", "r²SCAN+rVV10 relaxation of a clean slab (64 atoms): 846 s on 16 vCPUs (AMD EPYC).", "search for sites and paths on the learned potential PET-MAD-S v1.6.0 (65 atoms): 126 s on 8 vCPUs (AMD EPYC).", "single points that steer the search, in the DFT code, with no result as it ran out of memory: 782 s on 16 vCPUs (Intel Xeon 6975P-C).", "r²SCAN+rVV10 single points that steer the search in the DFT code (65 atoms): 579 s on 32 vCPUs (AMD EPYC 9755).", "r²SCAN+rVV10 single points that steer the search in the DFT code, 2 runs (65 atoms): 221 to 306 s each on 16 vCPUs (AMD EPYC 9755, Intel Xeon).", "search for sites and paths on the learned potential PET-OMAD-S v1.0.0, corrected to the DFT points so far, 2 runs (65 atoms): 108 to 138 s each on 8 vCPUs (AMD EPYC).", "convergence of a site or saddle in the DFT code, with no result as it ran out of memory, 2 runs: 1,060 to 1,799 s each on 16 vCPUs (Intel Xeon, Intel Xeon 6975P-C).", "r²SCAN+rVV10 points that settle a minimum, and its search for lower states, in the DFT code (65 atoms): 2,133 s on 32 vCPUs (AMD EPYC 9755).", "r²SCAN+rVV10 points that settle a saddle, and its search for lower states, in the DFT code (65 atoms): 2,027 s on 32 vCPUs (AMD EPYC 9755).", "r²SCAN+rVV10 single point of a clean slab, with the search for lower states, in the DFT code (64 atoms): 2,368 s on 16 vCPUs (AMD EPYC).", "r²SCAN+rVV10 states of a free atom in the DFT code (1 atoms): 323 s on 8 vCPUs (AMD EPYC).", "r²SCAN+rVV10 single points for the adatom's vibrations in the DFT code, 2 runs (65 atoms): 677 to 1,372 s each on 16 vCPUs (AMD EPYC, Intel Xeon).", "PBEsol relaxation of a bulk metal in the DFT code (1 atoms): 8 s on 8 vCPUs (AMD EPYC).", "PBEsol relaxation of a clean slab, 2 runs (64 atoms): 30 to 420 s each on 16 vCPUs (AMD EPYC).", "PBEsol single point of a clean slab, with the search for lower states, in the DFT code (64 atoms): 391 s on 16 vCPUs (AMD EPYC).", "PBEsol states of a free atom in the DFT code (1 atoms): 16 s on 8 vCPUs (AMD EPYC).", "PBEsol points that settle a minimum, and its search for lower states, in the DFT code (65 atoms): 407 s on 16 vCPUs (AMD EPYC).", "PBEsol points that settle a saddle, and its search for lower states, in the DFT code (65 atoms): 712 s on 16 vCPUs (Intel Xeon).", "RPBE relaxation of a bulk metal in the DFT code (1 atoms): 9 s on 8 vCPUs (AMD EPYC).", "RPBE relaxation of a clean slab, 2 runs (64 atoms): 38 to 529 s each on 16 vCPUs (AMD EPYC).", "RPBE single point of a clean slab, with the search for lower states, in the DFT code (64 atoms): 413 s on 16 vCPUs (AMD EPYC).", "RPBE states of a free atom in the DFT code (1 atoms): 24 s on 8 vCPUs (AMD EPYC).", "RPBE points that settle a minimum, and its search for lower states, in the DFT code (65 atoms): 607 s on 16 vCPUs (AMD EPYC).", "RPBE points that settle a saddle, and its search for lower states, in the DFT code (65 atoms): 949 s on 16 vCPUs (Intel Xeon)."]}